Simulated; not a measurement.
{"formula": "RbAg3S2", "space_group": "C2/m", "property": "point defect", "of": {"defect": "N on S's site", "site": ["S", "4i", 0.4805, 0, 0.773]}, "method": {"name": "r²SCAN supercell at one k-point, searched from several starting structures in PBEsol, corrected for its size, and set against HSE06's band edges", "program": "VASP 6.6.1, with our DFT code for the band edges and the permittivity, and pydefect 0.10.1 for the correction", "known_error": "Twenty-four acceptors' levels were 0.26 eV from measured ones on average, and mostly too deep; formation energies were 0.5 eV off for Schottky and Frenkel pairs, nearly all in halides, and a like calculation of neutral oxygen vacancies was 0.8 eV off."}, "notes": ["Charges from +1 to −1 were calculated, in a supercell of 48 atoms whose images lie 9.8 Å apart. There, at one mean-value k-point, away from Γ, VASP relaxed eleven defect structures with PBEsol, and then, with r²SCAN, the best at each charge that the defect held. A relaxation stops, often at its first step in the second functional, once it is predicted to gain under 4 meV more in the first or 8 meV in the second, and that gain is counted. One that runs out of steps may have up to 50 meV left. The size correction (after Kumagai and Oba) uses a static permittivity of 10.2 to 16.2 by axis. Of two sites it is on the one that is lowest at a charge of −1, by 0.04 eV in PBEsol. Its other charges were started only there, and on another site its levels may differ.", "N₂ is taken as no richer than at 1000 K and 1 bar, and all else is at 0 K.", "The remaining notes are on the crystal's structure and ground state.", "r²SCAN puts Cu's and Ag's filled d levels too high, so such a compound's gap is typically 0.6 to 1.1 eV too narrow, and can close."], "caution": "Some of these results are doubtful; see the notes after them.", "values": {"host_band_gap_eV": 1.15, "stable_charges": [0, -1], "transition_levels": [{"charges": "0/-1", "above_valence_band_eV": 0.97, "below_conduction_band_eV": 0.18}], "formation_energy_with_fermi_level_at_valence_band_top_eV": {"+1": 4.45, "0": 4.33, "-1": 5.3}, "formation_energy_with_fermi_level_in_mid_gap_eV": 4.33, "growth_for_these_energies": {"favours_the_defect": "most", "chemical_potentials_from_elements_at_0_K_eV": {"N": -1.03, "S": -0.6}, "in_equilibrium_with": ["the phases into which the crystal would decompose, in its place", "elemental Ag", "N₂ gas at 1000 K and 1 bar", "solid RbAgS from Alexandria", "solid RbAg₅S₃ from the Materials Project"]}, "unpaired_electrons": {"0": 1, "-1": 0}, "capture_of_a_carrier": {"charge_before": -1, "captures": "hole", "zero_phonon_line_eV": 0.97, "relaxation_energy_eV": 0.51, "mean_phonon_energy_meV": 15, "huang_rhys_factor": 33.6, "classical_barrier_to_nonradiative_capture_eV": 0.1, "emission_peak_if_radiative_eV": 0.46, "emission_width_at_300_K_eV": 0.39}}, "structure": {"cell": {"a": 16.073, "b": 4.298, "c": 8.858, "beta": 114.34}, "sites": [["Rb", "4i", 0.1329, 0, 0.0414], ["Ag", "4i", 0.0604, 0, 0.4054], ["Ag", "4i", 0.3111, 0, 0.5865], ["Ag", "4i", 0.4025, 0, 0.3493], ["S", "4i", 0.1967, 0, 0.704], ["S", "4i", 0.4805, 0, 0.773]], "relaxed_in": "r²SCAN", "starting_structure": "a calculated one from the Materials Project"}, "ground_state": {"method": "r²SCAN", "program": "our DFT code", "energy_above_hull_meV_per_atom": 9, "magnetic_order": "none"}, "notes_on_the_results": {"notes": ["Aligned by the mean electrostatic potential, HSE06's valence-band top lies 0.45 eV below r²SCAN's, and its conduction-band bottom 0.13 eV above r²SCAN's, whose gap is 0.57 eV with the supercell's settings. Unless it is said below, a deep level stays put while those edges move, so its depth changes by that edge's shift.", "No positive state was found to be stable in the gap (though the crossing (+1/0) lies only 0.12 eV inside the valence band).", "At a charge of −1, it has 4 Ag at 2.12 to 2.21 Å and 1 Rb at 3.48 Å, where S had 4 Ag at 2.53 to 2.59 Å and 2 Rb at 3.39 Å (of which 1 Rb is now 3.60 Å away), and lies 0.4 Å off the site. At a charge of 0, with one unpaired electron and 62% of the atoms' spin on one N, it has 5 Ag at 2.10 to 2.46 Å, where S had 4 Ag at 2.53 to 2.59 Å and 2 Rb at 3.39 Å (of which 2 Rb are now 4.17 to 4.22 Å away), and lies 1.1 Å off the site.", "These energies put the crystal 9 meV per atom above its competing phases of other formulas, which is within the functional's error, so it is taken as level with them, which narrows the chemical potentials' range or fixes them.", "At a charge of −1 the defect can capture a hole from the valence-band top, which frees 0.97 eV. The atoms then move, by 6.0 amu^½ Å in mass-weighted distance, and give 0.51 eV to phonons, so the emission peaks at 0.46 eV. Of that relaxation, 0.13 eV is the correction for the cell's size, mostly for the ions' polarisation beyond it. The motion and its forces are only those within the cell. By the forces that set off that motion, the phonons' mean energy is 15 meV, and so the Huang–Rhys factor is 34. That makes the band 0.21 eV wide at half its height in the cold, and 0.39 eV at 300 K. The two states' parabolas cross 0.10 eV up, which is the classical barrier to capture without light. Any error in HSE06's gap passes into these energies. Stiff modes rule the phonons' mean energy, so the Huang–Rhys factor is a lower bound. In our tests in GaN, this method's emission peaks were 0.15 to 0.9 eV too low.", "At a charge of +1, where it isn't stable, the last carriers may be the band's own, which only so small a cell holds near the defect. Only the nearest neighbours are listed, so longer bonds may be left out.", "The remaining notes are on the crystal's structure and ground state.", "Another structure of this formula, one from OQMD in space group P-3m1, lies 6 meV per atom below the crystal."]}, "run_times": {"this_property": ["Our DFT code, r²SCAN single point (12 atoms, 36 k-points): 8 s on 4 vCPUs (AMD EPYC).", "Our DFT code, HSE06 single point with band energies (12 atoms, 60 k-points, bands at 3 k-points): 2.3 min on 16 vCPUs (AMD EPYC).", "Our DFT code, r²SCAN single point with band energies (12 atoms, 80 k-points, bands at 4 k-points): 14 s on 4 vCPUs (AMD EPYC).", "Our DFT code, r²SCAN DFPT Γ-point phonons, permittivity and Born charges with their ground state (12 atoms, 144 k-points, 576-point k-mesh for the density and further k-points of its own for the field's response): 3.9 min on 16 vCPUs (AMD EPYC).", "pydefect, finite-size charge corrections, 17 runs: 2 to 5 s each on 4 vCPUs (AMD EPYC), summing to 41 s.", "Its runs, timed or not, include those on the perfect crystal, and any on an element, but not those behind its hull of competing phases."]}}